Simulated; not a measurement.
{"formula": "La2SbSe5", "space_group": "Pbam", "property": "band gap", "method": {"name": "HSE06, without phonons or spin–orbit coupling, but for the values that name the coupling", "program": "dft", "known_error": "In our tests HSE06 closed several narrow gaps, of up to 0.3 eV, and an optical one of 0.75 eV. A zero can also be false where the real crystal has a lower symmetry."}, "notes": ["The calculation keeps the crystal's symmetry, so it could miss a gap that needs orbitals or charges to order, or atoms to pair."], "values": {"band_gap_eV": 0.0, "band_gap_with_spin_orbit_eV": 0.0}, "structure": {"cell": {"a": 8.068, "b": 11.865, "c": 4.3}, "sites": [["La", "4g", 0.0742, 0.3302, 0], ["Sb", "2b", 0, 0, 0.5], ["Se", "2d", 0, 0.5, 0.5], ["Se", "4g", 0.1971, 0.0666, 0], ["Se", "4h", 0.149, 0.7905, 0.5]], "relaxed_in": "r²SCAN+rVV10", "starting_structure": "a calculated one from the Alexandria database"}, "ground_state": {"method": "r²SCAN+rVV10", "program": "dft", "energy_above_hull_meV_per_atom": 8, "band_gap_eV": 0.0, "band_gap_with_spin_orbit_eV": 0.0, "magnetic_order": "none"}, "notes_on_the_results": {"notes": ["When HSE06 is made self-consistent with spin–orbit coupling, there is still no gap."]}, "run_times": {"this_property": ["HSE06 single point with band energies (16 atoms, 48 k-points, bands at 2 k-points): 24 s on 32 vCPUs (AMD EPYC).", "r²SCAN+SOC single point with band energies (16 atoms, 60 k-points, with a search for the band edges over many further k-points): 24 s on 16 vCPUs (AMD EPYC).", "HSE06+SOC single point (16 atoms, 48 k-points): 6.5 min on 32 vCPUs (AMD EPYC).", "r²SCAN single point (16 atoms, 30 k-points): 13 s on 4 vCPUs (AMD EPYC).", "r²SCAN single point (16 atoms, 216 k-points): 16 s on 16 vCPUs (AMD EPYC).", "r²SCAN single point with band energies (16 atoms, 120 k-points, bands at 102 k-points): 27 s on 16 vCPUs (AMD EPYC).", "Together these used 4.0 vCPU-hours."]}}